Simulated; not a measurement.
{"formula": "SmBiO4", "space_group": "C2/c", "property": "relaxed structure and formation energy", "method": {"name": "r²SCAN", "program": "our DFT code", "known_error": "On compounds of trivalent lanthanides with 4f in the core in our tests, it missed measured volumes by 1.5% and five formation enthalpies by 0.1 eV per atom on average. Its competing phases and elements may have used any of our builds. Put on one zero, their energies agreed within 0.13 meV per atom in nine of ten, but about one magnetic run in fifty ended in another state."}, "notes": ["A learned potential took the relaxation's first steps, and DFT finished it. No distortion of lower symmetry was looked for, except any that an order of spins or orbitals brings, so the crystal may be unstable against one.", "The values with spin–orbit coupling rest on a further run, with no atom moved. All the others leave it out. In our tests on four compounds of Pb, formation energies lay 0.12 eV per atom below measured enthalpies on average without the coupling, and 0.03 below with it.", "The hull is built from a list of measured and predicted phases of these elements, in the same method. Most of those were relaxed by a learned potential and then loosely by DFT, which in a few left the potential's cell as it was.", "A label such as O1 counts that element's sites, in the structure's order.", "The formation energy is relative to rhombohedral Sm, rhombohedral Bi and O₂ molecules.", "The relaxed crystal is itself among the listed phases, one from the Materials Project.", "Sm is calculated as trivalent, with its 4f electrons held in the core, so their moment and levels are left out. Its PAW file is pslibrary's, regenerated with an added f projector that was set by agreement with VASP.", "Holding 4f in the core leaves false steps in formation energy from one lanthanide to the next. In our tests against measurement, and relative to La₂O₃, the sesquioxides in plain r²SCAN are bound too weakly by 0.4 eV for each Pr, 0.25 for Nd and 0.1 for Sm, and too strongly by up to 0.1 for Tb to Er and 0.2 for Tm. Gd's and Lu's, with 4f in the valence, are 0.15 and 0.2 too weak on that scale. The steps are smaller in alloys. The energy above the hull mostly cancels these steps. A frozen 4f shell overstates the lanthanides' contraction. In our r²SCAN tests against measured cells, insulators' volumes were typically 2% too large with Pr or Nd and 1 to 2% too small with Dy to Tm, against 0.5% too large with Y, La or Lu. Sm's empty 4f level may really lie below the conduction band, and narrow the gap.", "The gap in r²SCAN is typically 20 to 30% too narrow, by our tests.", "Its values with spin–orbit coupling are our DFT code's without it, plus the changes that VASP finds in r²SCAN, since our DFT code can't add it with our PAW files that hold 4f electrons in the core."], "caution": "Some of these results are doubtful; see the notes after them.", "structure": {"cell": {"a": 7.307, "b": 11.289, "c": 5.287, "beta": 130.53}, "sites": [["Sm", "4e", 0, 0.1354, 0.25], ["Bi", "4e", 0, 0.6013, 0.25], ["O", "8f", 0.1689, 0.2839, 0.6667], ["O", "8f", 0.2417, 0.472, 0.2266]], "relaxed_in": "r²SCAN", "before_relaxation": {"source": "a calculated one from the Materials Project", "space_group": "C2/c", "cell": {"a": 7.292, "b": 11.269, "c": 5.298, "beta": 130.09}, "sites": [["Sm", "4e", 0, 0.1363, 0.25], ["Bi", "4e", 0, 0.5995, 0.25], ["O", "8f", 0.1699, 0.2822, 0.6684], ["O", "8f", 0.2399, 0.4729, 0.2332]]}}, "values": {"formation_energy_eV_per_atom": -2.172, "energy_above_hull_meV_per_atom": 7, "band_gap_eV": 1.25, "gap_is_direct": false, "least_direct_gap_eV": 1.36, "density_g_per_cm3": 8.48, "volume_Å3_per_atom": 13.81, "magnetic_order_without_4f_moments": "none", "formation_energy_with_spin_orbit_eV_per_atom": -2.106, "band_gap_with_spin_orbit_eV": 1.27, "least_direct_gap_with_spin_orbit_eV": 1.38, "dimensions_of_bonding": 3, "is_polar": false, "nearest_neighbours_Å": {"Bi–O": 2.02, "Sm–O": 2.34}, "neighbours": {"Sm": "8 O at 2.34 to 2.58 Å", "Bi": "6 O (2 at 2.02, 2 at 2.09 and 2 at 2.36 Å)", "O1": "1 Bi at 2.02 Å and 2 Sm at 2.34 and 2.38 Å", "O2": "2 Bi at 2.09 and 2.36 Å and 2 Sm at 2.43 and 2.58 Å"}, "shortest_distances_of_other_pairs_Å": {"Bi–Bi": 3.5, "Sm–Bi": 3.67, "Sm–Sm": 3.81}, "lowest_mixture_of_other_formulas": [{"formula": "Sm3BiO7", "space_group": "Cmcm", "share_of_atoms": 0.611, "formation_energy_eV_per_atom": -2.931, "structure_is_by_analogy": true}, {"formula": "BiO2", "space_group": "C2/c", "share_of_atoms": 0.333, "formation_energy_eV_per_atom": -1.1, "structure_is_from": "the Materials Project"}, {"formula": "O2", "space_group": "C2/m", "share_of_atoms": 0.056, "formation_energy_eV_per_atom": -0.028, "structure_is_from": "the Materials Project"}], "energy_above_that_mixture_meV_per_atom": -13}, "notes_on_the_results": {"notes": ["Through its 8 O, Sm shares edges with 4 Sm and 4 Bi, and corners with 4 Bi. Through its 6 O, Bi shares edges with 4 Sm and 2 Bi, and corners with 4 Sm.", "The crystal lies 7 meV per atom above another structure of this formula, one built by analogy with a form of PrBiO₄, in space group P2_1/c. That structure has a formation energy of −2.179 eV per atom and 14.0 Å³ per atom, and is listed with 24 atoms in its primitive cell. On its own mesh of k-points, that structure's gap is 1.4 eV in r²SCAN.", "No moments survive from a start with parallel spins.", "The band gap is indirect, from the zone-boundary point k = (0, 1, 0) to Γ. The least direct gap lies at Γ. Here k is in the reciprocal axes of the conventional cell.", "In VASP's r²SCAN, the gap with spin–orbit coupling is 1.27 eV, against 1.25 eV without it."]}, "run_times": {"relaxation_and_ground_state": ["The learned potential PET-OMat, first guess at the structure, which DFT may not use (12 atoms): 13 s on 4 vCPUs (AMD EPYC).", "Our DFT code, r²SCAN single point, 2 runs (12 atoms): 20 s (60 k-points, spin-polarised) and 47 s (224 k-points) on 4 vCPUs (Intel Xeon).", "Our DFT code, r²SCAN relaxation (12 atoms, 60 k-points, 9 steps): 9 s on 16 vCPUs (AMD EPYC).", "Our DFT code, r²SCAN single point with band energies (12 atoms, 60 k-points, bands at 121 k-points): 8 s on 16 vCPUs (Intel Xeon).", "Our DFT code, r²SCAN single point with band energies (12 atoms, 60 k-points, bands at 19 k-points): 15 s on 4 vCPUs (Intel Xeon)."]}}